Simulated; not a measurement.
{"formula": "Ti2Mo2C3", "space_group": "C2/m", "property": "relaxed structure and formation energy", "method": {"name": "r²SCAN", "program": "dft", "known_error": "On alloys and other crystals with few anions or none in our tests, it missed measured formation enthalpies by 0.05 eV per atom and volumes by 1.5% on average. Its competing phases and elements may have used any of our builds. Put on one zero, their energies agreed within 0.13 meV per atom in nine of ten, but about one magnetic run in fifty ended in another state."}, "notes": ["A learned potential took the relaxation's first steps, and DFT finished it. No distortion of lower symmetry was looked for, except any that an order of spins or orbitals brings, so the crystal may be unstable against one.", "The hull is built from a list of measured and predicted phases of these elements, in the same method. Most of those were relaxed by a learned potential and then loosely by DFT, which in a few left the potential's cell as it was.", "In our tests the cohesive energies of 22 transition metals missed by 0.4 eV per atom on average, and a compound carries its elements' errors in proportion.", "The states at the Fermi level are averaged over about 0.1 eV.", "A label such as C1 counts that element's sites, in the structure's order.", "The formation energy is relative to ω-Ti (lower in r²SCAN than its usual form), bcc Mo and graphite.", "Our list of phases has no other structure of this formula, so none was compared."], "structure": {"cell": {"a": 10.071, "b": 3.045, "c": 5.271, "beta": 101.48}, "sites": [["Ti", "4i", 0.3749, 0, 0.1232], ["Mo", "4i", 0.1329, 0, 0.363], ["C", "2a", 0, 0, 0], ["C", "4i", 0.2501, 0, 0.7542]], "relaxed_in": "r²SCAN", "before_relaxation": {"source": "a calculated one, made by putting other elements into a structure from the Materials Project or the Crystallography Open Database and relaxing it with the learned potential PET-OMat", "space_group": "C2/m", "cell": {"a": 10.129, "b": 3.056, "c": 5.275, "beta": 101.46}, "sites": [["Ti", "4i", 0.3753, 0, 0.1238], ["Mo", "4i", 0.1342, 0, 0.3619], ["C", "2a", 0, 0, 0], ["C", "4i", 0.2498, 0, 0.7533]]}}, "values": {"formation_energy_eV_per_atom": -0.618, "energy_above_hull_meV_per_atom": 35, "cohesive_energy_eV_per_atom": 6.83, "band_gap_eV": 0.0, "states_at_fermi_level_per_eV_per_atom": 0.35, "unenhanced_sommerfeld_coefficient_mJ_per_K2_per_mol_of_atoms": 0.82, "density_g_per_cm3": 6.78, "volume_Å3_per_atom": 11.32, "magnetic_order": "none", "dimensions_of_bonding": 3, "is_polar": false, "nearest_neighbours_Å": {"Mo–C": 2.09, "Ti–C": 2.1}, "neighbours": {"Ti": "5 C (1 at 2.10, 2 at 2.15 and 2 at 2.16 Å), 7 Mo at 2.96 to 3.12 Å and 5 Ti (2 at 3.01, 2 at 3.05 and 1 at 3.06 Å)", "Mo": "4 C (2 at 2.09, 1 at 2.11 and 1 at 2.16 Å), 5 Mo (2 at 2.93, 2 at 3.05 and 1 at 3.29 Å) and 7 Ti at 2.96 to 3.12 Å", "C1": "2 Mo at 2.11 Å and 4 Ti at 2.16 Å", "C2": "3 Mo (2 at 2.09 and 1 at 2.16 Å) and 3 Ti (1 at 2.10 and 2 at 2.15 Å)"}, "lowest_mixture_of_other_formulas": [{"formula": "Ti2MoC3", "space_group": "P6_3/mmc", "share_of_atoms": 0.857, "formation_energy_eV_per_atom": -0.761, "structure_is_from": "our own calculations"}, {"formula": "Mo", "share_of_atoms": 0.143}], "energy_above_that_mixture_meV_per_atom": 35}, "notes_on_the_results": {"notes": ["Through its 5 C, Ti shares edges with 5 Ti and 3 Mo, and corners with 2 Ti (Ti–C–Ti 180°) and 7 Mo. Through its 4 C, Mo shares edges with 3 Ti and 2 Mo, and corners with 7 Ti and 3 Mo (Mo–C–Mo 93 to 180°).", "The relaxed crystal is itself among the listed phases, one from Alexandria.", "No lower state came from starting with parallel or opposed spins."]}, "run_times": {"relaxation_and_ground_state": ["The learned potential PET-MAD, first guess at the structure, which DFT may not use (7 atoms): 18 s on 4 vCPUs (AMD EPYC).", "r²SCAN single point, 13 runs: from 5 s (7 atoms, 128 k-points, spin-polarised) to 1.9 min (14 atoms, 240 k-points, spin-polarised, light settings) on 4 vCPUs, summing to 6.3 min.", "r²SCAN relaxation (7 atoms, 432 k-points, 6 steps): 12 s on 4 vCPUs (Intel Xeon 6975P-C).", "r²SCAN single point with band energies (7 atoms, 648 k-points, bands at 808 k-points): 3 s on one H100 GPU.", "Together these used 27 vCPU-minutes and 3 s of an H100."]}}